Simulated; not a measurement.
{"property": "adsorption energy", "adsorbate": "CO2", "adsorbate_name": "carbon dioxide", "adsorbate_formula": "CO2", "surface": "bare β-Ga₂O₃(010)", "series": ["Adsorption of oxidants on bare β-Ga₂O₃(010), changing the oxidant", "Adsorption of CO2 on bare oxides, changing the oxide", "Adsorption of CO2 on β-Ga₂O₃(010), changing how the surface is ended"], "definition": "The energy of the slab with one adsorbate, less those of the relaxed clean slab and the free adsorbate, so that a negative one means binding. It has no zero-point, thermal or spin–orbit term.", "method": "Plane-wave PAW DFT, with a dipole correction and Gaussian smearing of 0.01 eV, extrapolated to none. r²SCAN+rVV10 relaxed the slabs at a cutoff of 570 eV with the Γ point. rev-vdW-DF2, RPBE-D3, HSE06-D3 and ωB97M-V are self-consistent single points on those structures, at 510 eV (570 for ωB97M-V). D3 is the dftd3 library's, with zero damping for RPBE and Becke–Johnson damping for HSE06. The free adsorbate is in a box, at Γ. The DFT code's cutoffs are the middle of a smooth edge, and its single points have its search for lower electronic states. The slab's runs have no spin, and that with the adsorbate was tested for a magnetic state.", "slab": "The slab was cut from the bulk crystal, with 6 planes, of which the lowest 2 are held. Its back is bare and relaxed. Its cell has 48 Ga and 72 O, and one adsorbate on one side, which is 0.73 per nm².", "search": "The learned potential PET-MAD with D3 proposed poses from 80 starts and 24 further moves. DFT took a few steps in 9 trials, and went on to relax 2. The search was for the whole molecule, and didn't look for its reactions, whose products may lie much lower. Starts were put in contact, so a barrier may lie between the gas and a structure here.", "known_errors": "Against 25 measured energies of small molecules on bare MgO, TiO₂ and ZnO, r²SCAN+rVV10 passed our check. It missed them by 0.12 eV on average (20% of their mean), always binding too strongly, and changes between like cases by 0.08 eV (23%). The other methods' errors in the energies were 9% in rev-vdW-DF2, 17% in RPBE-D3, 24% in HSE06-D3 and 19% in ωB97M-V. In 76 adsorptions of molecules on silicon and, less often, its oxide and nitride, mostly weak ones, the mean differences from our values corrected to CCSD(T) were 8% (0.05 eV) for r²SCAN+rVV10, 10% for rev-vdW-DF2, 12% for ωB97M-V, 15% for RPBE-D3 and 17% for HSE06-D3. In 70 random cases, two searches that were at least as thorough as this one differed by over 0.05 eV in five (by up to 1.2 eV, or about 50%), and in a sixth only one of them found a minimum with the molecule whole. So a lower structure is missed in a few per cent or more. In 25 cases, 1.3 to 2 times the area moved the energy by 0.02 eV on average (1%), and 0.19 at most. In 27 cases on nine crystalline faces, a slab half as thick again moved it by 0.01 eV on average (1%) and 0.08 at most, but on rutile TiO₂(110) the thickness moved it by up to 0.3 eV (12%).", "notes": ["The energies here count from a higher, metastable form."], "adsorption_energy_eV": {"r²SCAN+rVV10": -1.7, "rev-vdW-DF2": -1.26, "RPBE-D3": -0.83, "HSE06-D3": -1.67, "ωB97M-V": -1.71}, "agreement": "The 5 functionals agree on the sign. They span 0.88 eV, or 52% of r²SCAN+rVV10's value.", "log10_of_the_desorption_rate_per_s": {"about": "Only an estimate, which takes the binding energy for the barrier. Its prefactor of 1e16 per second is assumed, and could be off by two or three powers of ten. Each 0.1 eV of error in the energy is about another, and r²SCAN+rVV10 mostly binds too strongly, so the true rate is probably higher, and may lie outside the range. A reaction may come first.", "150 °C": {"r²SCAN+rVV10": -4, "range_over_the_functionals": [-4, 6]}, "300 °C": {"r²SCAN+rVV10": 1, "range_over_the_functionals": [1, 9]}}, "in_r²SCAN+rVV10": {"geometry": {"about": "A bond here is a distance within 0.4 Å of the sum of two covalent radii, or 0.3 Å with H.", "binding": "Its C is bonded to 1 O of the surface; 2 of its O are each bonded to 1 Ga of the surface.", "bonds_to_the_surface": {"adsorbate C (which had bonds to 2 O) to surface O (which had bonds to 2 Ga)": {"ang": [1.35], "bond_index_ICOBI": [1.08]}, "adsorbate O (which had bonds to 1 C) to surface Ga (which had bonds to 3 O)": {"ang": [1.91, 1.96], "bond_index_ICOBI": [0.5, 0.42]}}, "height_of_its_lowest_C_over_the_outermost_O_ang": 0.98, "its_most_changed_bonds_free_and_adsorbed_ang": {"C–O": [[1.16, 1.283], [1.16, 1.254]]}, "angles_free_and_adsorbed_deg": {"at its bonded C": [[180.0], [125.2]]}, "largest_move_in_the_slab_but_for_H_ang": {"Ga": 0.47}, "shortest_distance_to_its_periodic_images_ang": 9.38}, "parts_of_the_energy_eV": {"straining_the_slab": 1.63, "straining_the_adsorbate": 2.9, "joining_the_two_in_those_shapes": -6.23}, "rVV10's_term_within_the_whole_eV": -0.22, "bader_charges_e": {"net_on_the_adsorbate's_atoms": -0.15, "at_its_closest_bonds_before_and_after": {"adsorbate C (which had bonds to 2 O)": [2.34, 2.31], "surface O (which had bonds to 2 Ga)": [-1.24, -1.24], "adsorbate O (which had bonds to 1 C)": [-1.17, -1.2], "surface Ga (which had bonds to 3 O)": [1.85, 1.93]}}, "dipole_of_the_free_adsorbate_debye": 0.0, "shift_of_the_vacuum_level_on_adsorption_eV": 0.12, "vibrations": {"about": "Harmonic and unscaled. The slab is fixed but for atoms bonded to the adsorbate (unless 6.5 or more times as heavy as their partner), so some modes are partly the slab's. The zero-point change is with all of it fixed. The adsorbed list has only modes with over 12% of their kinetic energy on the adsorbate. Modes against the surface are rough, and those under 100 cm⁻¹ aren't listed.", "free_per_cm": [2416, 1361, 668, 668], "adsorbed_per_cm": [1603, 1300, 1019, 853, 799, 651, 444, 409, 376, 277, 194, 180, 164, 158], "change_of_zero_point_energy_on_adsorption_eV": 0.08}, "other_relaxed_structures": [{"binding": "Its C is bonded to 1 O of the surface; 1 of its O is bonded to 1 Ga of the surface; 1 of its O is bonded to 2 Ga of the surface. Within the slab 1 Ga–O bond opened.", "closest_bonds": ["adsorbate C (which had bonds to 2 O) to surface O (which had bonds to 2 Ga), 1.28 Å", "adsorbate O (which had bonds to 1 C) to surface Ga (which had bonds to 3 O), 1.96 Å"], "energy_from_the_same_zero_eV": -1.7}], "structure": {"about": "In Å, from the slab's nearest atom, with z along the outward normal.", "cell_ang": [[11.595, 0.0, 0.0], [-2.913, 11.854, 0.0], [0.0, 0.0, 25.0]], "adsorbate": ["O 1.17 -1.58 1.17", "C 0.09 -0.98 0.92", "O -1.06 -1.29 1.40"], "nearest_atoms_of_the_slab": ["O 0.00 0.00 0.00", "Ga -1.89 -0.55 -0.16", "Ga 1.29 -3.00 -0.17", "O 1.36 -1.79 -1.61", "O 2.62 0.56 -0.09", "Ga 1.25 0.12 -1.61", "O -0.23 -3.88 -0.15", "O -1.70 -1.69 -1.56", "O 2.80 -4.00 -0.09", "O -3.22 0.60 -0.04", "Ga 4.17 -0.32 -0.35", "O -2.98 -4.03 -0.07", "Ga -1.43 -3.65 -1.50"]}}, "orbital_levels_from_the_vacuum_eV": {"about": "A thin slab's edges differ from a thick crystal's, and may be those of either face. An empty level within 1.2 eV of the vacuum is left out.", "r²SCAN+rVV10": {"clean_slab_over_the_whole_zone": {"highest_filled": -6.41, "lowest_empty": -4.49}, "free_adsorbate": {"highest_filled": -9.39}, "with_the_adsorbate_on_the_mesh": {"highest_filled": -6.51, "lowest_empty": -4.58, "shares_of_those_on_the_adsorbate": [0.0, 0.01]}}, "HSE06": {"clean_slab_over_the_whole_zone": {"highest_filled": -7.19, "lowest_empty": -4.08}, "free_adsorbate": {"highest_filled": -10.29}, "with_the_adsorbate_on_the_mesh": {"highest_filled": -7.3, "lowest_empty": -4.18, "shares_of_those_on_the_adsorbate": [0.0, 0.01]}}}, "runs_below": "They are those on the slab with its adsorbate, and any that ran out of memory. The references' had like inputs, and are left out with their warnings. The first steps were stopped after six on purpose, which the DFT code can call a failure.", "run_times": ["search for poses with the learned potential PET-MAD-S 1.6.0 and D3 (123 atoms): 1,009 s on 16 vCPUs (AMD EPYC).", "r²SCAN+rVV10 first steps from several poses in the DFT code, 3 runs (123 atoms): 194 to 454 s each on 8 vCPUs (AMD EPYC, Intel Xeon).", "r²SCAN+rVV10 forces at displaced structures, for vibrations, in the DFT code (123 atoms): 2,940 s on 8 vCPUs (Intel Xeon).", "r²SCAN+rVV10 single point, 2 runs (123 atoms): 174 to 417 s each on 8 vCPUs (Intel Xeon).", "rev-vdW-DF2 and RPBE single points (123 atoms): 49 s on 8 vCPUs (AMD EPYC).", "HSE06 single point (123 atoms): 697 s on 8 vCPUs (Intel Xeon).", "ωB97M-V single point (123 atoms): 1,059 s on 8 vCPUs (AMD EPYC)."]}